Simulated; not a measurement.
{"material": "Zr on AlGaAs₂(001)", "family": "semiconductors under one contact", "design": {"semiconductor": "AlGaAs2", "face": "(001)", "contact": "Zr"}, "name": "Zr on AlGaAs₂(001)", "semiconductor": "AlGaAs2", "semiconductor_face": "(001)", "contact": "Zr", "contact_structure": "hcp", "contact_space_group": "P6_3/mmc", "spin": "none, so any magnetic order is left out", "terminating_element": null, "segregated_element": null, "method": "Periodic cells of alternating semiconductor and contact, each with two interfaces and its own orientation of the contact, which takes the strain. The learned potential PET-MAD chose each cell's endings and arrangement. Our DFT code then relaxed all but the semiconductor's middle in r²SCAN (PAW, 480 eV). A barrier joins r²SCAN's Fermi level to the bulk's HSE06 band edges through the electrostatic potential in that middle, with spin–orbit coupling in the valence edge. It and the interface energy are means of the cell's two interfaces. The interface energy is against the bulk semiconductor and the strained contact, whose strain energy is the learned potential's, at the chemical potentials given, which are in the middle of any range that is left free, and against the pure element for any added atoms. That with no reservoir has each cell at the potentials that favour it least, of those that the two crystals allow with the difference between the two mixed elements held as given. A relaxation has settled once its forces are under 0.12 eV/Å and the next step promises under 0.03 eV, or once they are under 0.35 eV/Å and two steps have gained under 0.03 eV.", "check_against_measurements": {"summary": "The calculated electron barriers were compared with 84 published values, for cleanly laid metals and a few silicides on 16 semiconductors, and their difference between two semiconductors under one contact was 0.42 eV off (root mean square), or 0.38 eV without two partly finished cases. Diamond, SiC, GaN and ZnO were then set aside, as their barriers had been 0.6 to 1.2 eV off in separate checks of changing the contact, and on the other eleven it was 0.30 eV off, against 0.58 eV for predicting none, with barriers that were 0.16 eV too low on average, and nearly 0.4 eV on ZnS, ZnTe and CdTe. The difference between two contacts on one III–V crystal was worse than predicting none, and so was that between two nitrides or other such compounds on Si or Ge. On Ge, counting a later comparison, six of the seven contacts that were calculated under 0.35 eV measure 0.49 to 0.60. The ordered alloys, InAs, GaSb, AlSb, AlP, BP, BAs, BeTe, CdSe, the polar faces of CdS, compound contacts on any of these but Si and Ge, hole barriers, interface energies and the effect of changing the face are unchecked.", "properties": {"electron barrier": {"bar": "missed, with an error in a change of 0.42 eV, against a bar of 0.40 and 1.50 for predicting no change, once two partly finished cases are counted", "least_change_taken_as_resolved": "0.45 eV"}}, "failed": {"a barrier's change between two contacts on one III–V crystal": "an error in a change of 0.22 eV, against a bar of 0.40 and 0.17 for predicting no change", "a barrier's change between two nitrides or other such compounds on Si or Ge": "an error in a change of 0.36 eV, against a bar of 0.40 and 0.26 for predicting no change"}}, "notes": ["arsenic's chemical potential is against its layers as r²SCAN relaxed them, which lie much further apart than in grey arsenic", "every interface is clean and at 0 K; the search lets the outer 3 to 4 Å of each crystal mix, which for a reactive metal can take up most or all of the contact, as that may be only 11 Å thick", "the search is short and can miss the lowest arrangement, and the barriers have no image lowering or band bending", "the k-mesh is shifted to leave out the zone's centre, so states at a band's very edge aren't sampled; a negative barrier means that the Fermi level lies in the band, and its size is rough", "VASP supplied the band edges' small steps from the k-mesh to the true extrema, and the spin–orbit shift", "the two mixed elements' chemical potentials differ as the energies of formation of AlAs and GaAs do, or as nearly as the contact allows", "AlGaAs₂ is an ordered crystal, which stands for the alloy with equal parts", "a parent compound's calculated gap is 0.2 to 0.4 eV too narrow, so this crystal's is probably narrower than the real alloy's"], "caution": "Some of these results are doubtful; see the notes after them.", "electron_barrier_eV": 0.55, "hole_barrier_eV": 1.19, "hse06_band_gap_eV": 1.74, "interface_energy_J_per_m2": null, "interface_energy_with_no_reservoir_J_per_m2": null, "values_are": "means over the cells", "cells_without_a_result": 0, "barrier_standard_error_eV": 0.1, "barrier_standard_error_is": "from the 0.14 eV by which such a contact's cells usually scatter", "chemical_potentials_against_the_elements_eV": {"Al": -0.79, "Ga": -0.45, "As": -0.45, "Zr": 0.0}, "cells": [{"contact_face": "(0001)", "contact_strains_percent": [5.0, 1.0], "area_angstrom2": 48.4, "formula": "Al12As28Ga12Zr31", "electron_barrier_eV": 0.49, "hole_barrier_eV": 1.25, "interface_energy_J_per_m2": null, "rough_electron_barriers_at_the_semiconductors_upper_and_lower_faces_from_the_field_in_its_middle_eV": [0.64, 0.35], "k_mesh": [6, 4, 1], "largest_force_eV_per_angstrom": 0.049, "relaxation_settled": true, "thickest_mixed_layer_angstrom": 5.4, "contact_atoms": 31, "contact_atoms_over_3.6_angstrom_from_the_semiconductors": 7, "structure_from_the_learned_potential": {"lattice_angstrom": [[4.015, 4.015, 0.0], [-8.029, 4.015, 0.0], [4.647, 0.622, 38.623]], "species": ["Zr", "Zr", "Zr", "Zr", "Zr", "As", "As", "Zr", "Zr", "Zr", "Zr", "As", "Zr", "Zr", "Al", "Al", "Al", "As", "As", "As", "Ga", "Ga", "Ga", "As", "As", "As", "Al", "Al", "Al", "As", "As", "As", "Ga", "Ga", "Ga", "As", "As", "As", "Al", "Al", "Al", "As", "As", "As", "Ga", "Ga", "Ga", "As", "As", "As", "Al", "Al", "Al", "As", "As", "As", "Ga", "Ga", "Ga", "Zr", "Zr", "As", "Zr", "Zr", "As", "Zr", "As", "Zr", "Zr", "Zr", "Zr", "Zr", "As", "Zr", "Zr", "Zr", "Zr", "Zr", "Zr", "Zr", "Zr", "Zr", "Zr"], "cartesian_positions_angstrom": [[0.725, 0.736, -15.823], [-0.927, 6.34, -15.644], [-4.118, 5.567, -15.589], [-1.83, 3.325, -15.543], [1.439, 3.812, -15.496], [3.584, 3.641, -13.565], [-3.822, 3.369, -13.382], [-5.939, 5.293, -13.039], [-0.985, 2.343, -12.822], [-2.348, 5.811, -12.822], [0.898, 4.524, -12.528], [-1.244, 4.096, -10.851], [-4.084, 7.772, -10.871], [-4.118, 4.049, -10.736], [1.438, 2.29, -10.55], [-2.095, 1.686, -10.068], [-2.046, 6.137, -9.813], [-4.229, 6.003, -8.618], [-0.069, 1.884, -8.588], [-3.992, 2.126, -8.472], [0.004, 3.973, -7.176], [-4.002, 8.007, -7.078], [-3.99, 4.06, -7.013], [-6.023, 4.008, -5.665], [1.992, 4.001, -5.707], [-1.956, 4.035, -5.683], [-2.007, 6.022, -4.256], [2.007, 2.007, -4.256], [-2.007, 2.007, -4.256], [0.0, 6.022, -2.844], [-4.015, 6.022, -2.844], [0.0, 2.007, -2.844], [-4.015, 4.015, -1.422], [0.0, 0.0, -1.422], [0.0, 4.015, -1.422], [-6.022, 4.015, 0.0], [2.007, 4.015, 0.0], [-2.007, 4.015, 0.0], [-2.007, 6.022, 1.411], [2.007, 2.007, 1.411], [-2.007, 2.007, 1.411], [0.0, 6.022, 2.822], [-4.015, 6.022, 2.822], [0.0, 2.007, 2.822], [-4.015, 4.015, 4.245], [0.0, 0.0, 4.245], [0.0, 4.015, 4.245], [-6.019, 4.023, 5.683], [2.014, 3.964, 5.67], [-2.016, 4.041, 5.687], [-1.93, 1.987, 6.997], [-2.076, 6.057, 7.101], [-6.011, 5.989, 7.136], [-3.962, 1.977, 8.393], [-0.015, 1.892, 8.528], [-4.048, 6.076, 8.73], [0.166, 3.956, 9.845], [-3.57, 3.832, 10.046], [-6.112, 4.757, 10.409], [3.125, 4.091, 10.461], [-1.805, 6.012, 10.462], [-5.25, 6.022, 12.415], [0.52, 3.567, 12.524], [-7.218, 3.838, 12.891], [-1.493, 1.66, 12.872], [-3.6, 3.883, 12.912], [-1.31, 5.643, 13.103], [-5.611, 6.197, 15.123], [-1.373, 3.617, 15.122], [0.818, 5.302, 15.141], [-2.258, 6.669, 15.445], [-0.19, 0.913, 15.458], [-3.946, 4.118, 15.86], [-3.521, 2.173, 17.942], [-0.126, 2.946, 17.889], [-5.939, 4.594, 17.96], [-2.76, 5.386, 18.116], [2.9, 3.809, 18.024], [-2.037, 3.466, 20.391], [1.06, 4.38, 20.505], [-4.656, 6.041, 20.587], [-5.229, 2.878, 20.473], [0.299, 1.093, 20.537]]}, "structure_relaxed_in_r2scan": {"lattice_angstrom": [[4.015, 4.015, 0.0], [-8.029, 4.015, 0.0], [4.613, 0.622, 38.574]], "species": ["Zr", "Zr", "Zr", "Zr", "Zr", "As", "As", "Zr", "Zr", "Zr", "Zr", "As", "Zr", "Zr", "Al", "Al", "Al", "As", "As", "As", "Ga", "Ga", "Ga", "As", "As", "As", "Al", "Al", "Al", "As", "As", "As", "Ga", "Ga", "Ga", "As", "As", "As", "Al", "Al", "Al", "As", "As", "As", "Ga", "Ga", "Ga", "As", "As", "As", "Al", "Al", "Al", "As", "As", "As", "Ga", "Ga", "Ga", "Zr", "Zr", "As", "Zr", "Zr", "As", "Zr", "As", "Zr", "Zr", "Zr", "Zr", "Zr", "As", "Zr", "Zr", "Zr", "Zr", "Zr", "Zr", "Zr", "Zr", "Zr", "Zr"], "cartesian_positions_angstrom": [[0.697, 0.733, -15.818], [-0.964, 6.356, -15.628], [-4.155, 5.574, -15.562], [-1.876, 3.349, -15.513], [1.378, 3.803, -15.452], [3.525, 3.623, -13.549], [-3.815, 3.373, -13.353], [-5.997, 5.26, -13.022], [-0.943, 2.318, -12.825], [-2.354, 5.819, -12.804], [0.911, 4.528, -12.485], [-1.292, 4.118, -10.869], [-4.069, 7.776, -10.865], [-4.147, 4.082, -10.713], [1.488, 2.262, -10.52], [-2.079, 1.738, -10.056], [-2.037, 6.159, -9.799], [-4.221, 5.989, -8.576], [-0.068, 1.915, -8.585], [-3.975, 2.081, -8.45], [0.008, 3.967, -7.15], [-3.997, 8.011, -7.103], [-3.985, 4.029, -7.023], [-6.022, 4.01, -5.664], [2.006, 4.002, -5.695], [-1.962, 4.031, -5.667], [-2.007, 6.022, -4.256], [2.007, 2.007, -4.256], [-2.007, 2.007, -4.256], [0.0, 6.022, -2.844], [-4.015, 6.022, -2.844], [0.0, 2.007, -2.844], [-4.015, 4.015, -1.422], [0.0, 0.0, -1.422], [0.0, 4.015, -1.422], [-6.022, 4.015, 0.0], [2.007, 4.015, 0.0], [-2.007, 4.015, 0.0], [-2.007, 6.022, 1.411], [2.007, 2.007, 1.411], [-2.007, 2.007, 1.411], [0.0, 6.022, 2.822], [-4.015, 6.022, 2.822], [0.0, 2.007, 2.822], [-4.015, 4.015, 4.245], [0.0, 0.0, 4.245], [0.0, 4.015, 4.245], [-6.023, 4.036, 5.679], [2.011, 3.98, 5.654], [-2.025, 4.053, 5.667], [-1.953, 2.004, 6.992], [-2.094, 6.059, 7.1], [-6.035, 6.022, 7.134], [-3.978, 1.979, 8.369], [-0.042, 1.927, 8.47], [-4.071, 6.116, 8.73], [0.297, 3.97, 9.816], [-3.43, 3.76, 10.031], [-5.93, 4.756, 10.401], [3.231, 4.203, 10.518], [-1.79, 5.985, 10.47], [-5.077, 6.094, 12.398], [0.586, 3.519, 12.48], [-7.03, 3.9, 12.867], [-1.447, 1.623, 12.873], [-3.523, 3.868, 12.904], [-1.221, 5.611, 13.088], [-5.614, 6.145, 15.059], [-1.364, 3.634, 15.095], [0.862, 5.297, 15.115], [-2.253, 6.611, 15.433], [-0.187, 0.881, 15.408], [-3.944, 4.087, 15.897], [-3.592, 2.12, 17.952], [-0.175, 2.853, 17.901], [-5.962, 4.581, 17.941], [-2.797, 5.412, 18.174], [2.863, 3.781, 18.006], [-2.067, 3.406, 20.384], [0.996, 4.379, 20.474], [-4.769, 6.092, 20.571], [-5.196, 2.954, 20.484], [0.275, 1.06, 20.524]]}}, {"contact_face": "(0001)", "contact_strains_percent": [1.0, -2.8], "area_angstrom2": 80.6, "formula": "Al20As47Ga21Zr51", "electron_barrier_eV": 0.61, "hole_barrier_eV": 1.13, "interface_energy_J_per_m2": null, "rough_electron_barriers_at_the_semiconductors_upper_and_lower_faces_from_the_field_in_its_middle_eV": [0.51, 0.71], "k_mesh": [6, 2, 1], "largest_force_eV_per_angstrom": 0.086, "relaxation_settled": true, "thickest_mixed_layer_angstrom": 3.3, "contact_atoms": 51, "contact_atoms_over_3.6_angstrom_from_the_semiconductors": 18, "structure_from_the_learned_potential": {"lattice_angstrom": [[4.015, 4.015, 0.0], [-12.044, 8.029, 0.0], [-0.858, 2.253, 39.062]], "species": ["Zr", "Zr", "Zr", "Zr", "Zr", "Zr", "Zr", "Zr", "Zr", "As", "As", "As", "As", "Zr", "Zr", "Zr", "Zr", "Zr", "Zr", "As", "Ga", "As", "Zr", "Al", "Al", "Al", "Al", "Al", "As", "As", "As", "As", "As", "Ga", "Ga", "Ga", "Ga", "Ga", "As", "As", "As", "As", "As", "Al", "Al", "Al", "Al", "Al", "As", "As", "As", "As", "As", "Ga", "Ga", "Ga", "Ga", "Ga", "As", "As", "As", "As", "As", "Al", "Al", "Al", "Al", "Al", "As", "As", "As", "As", "As", "Ga", "Ga", "Ga", "Ga", "Ga", "As", "As", "As", "As", "As", "Al", "Al", "Al", "Al", "Al", "As", "As", "As", "As", "As", "Ga", "Ga", "Ga", "Ga", "Ga", "Zr", "Zr", "Zr", "As", "Zr", "Zr", "Zr", "Zr", "Zr", "As", "As", "As", "As", "As", "Zr", "Zr", "Zr", "Zr", "Zr", "Zr", "Zr", "Zr", "Zr", "Zr", "Zr", "Zr", "Zr", "Zr", "Zr", "Zr", "Zr", "Zr", "Zr", "Zr", "Zr", "Zr", "Zr", "Zr", "Zr", "Zr", "Zr"], "cartesian_positions_angstrom": [[-1.092, 4.72, -15.604], [1.11, 2.498, -15.706], [-3.437, 6.832, -15.772], [-9.071, 8.174, -15.845], [-6.733, 6.098, -15.736], [-7.842, 11.046, -15.79], [-5.52, 9.059, -16.061], [-4.467, 3.954, -15.001], [2.107, 5.458, -15.244], [-7.115, 8.531, -14.001], [0.206, 5.923, -13.382], [0.934, 0.586, -13.648], [-3.021, 8.431, -13.44], [-5.395, 6.666, -13.02], [-8.938, 10.238, -12.924], [-2.425, 5.752, -12.935], [-0.066, 3.283, -12.894], [-9.084, 6.54, -13.073], [-4.739, 4.087, -11.418], [-2.024, 3.813, -11.106], [-6.893, 8.719, -11.401], [1.954, 3.722, -11.168], [-3.956, 8.218, -10.767], [-6.161, 6.355, -10.2], [-9.908, 9.561, -9.848], [-2.081, 6.009, -9.964], [-10.001, 6.784, -10.027], [-1.979, 1.747, -9.796], [0.056, 1.912, -8.479], [-4.154, 6.086, -8.632], [-8.056, 6.06, -8.584], [-7.924, 10.071, -8.51], [-0.054, 6.028, -8.545], [-0.02, 3.966, -7.113], [-4.033, 4.017, -7.118], [4.003, 3.98, -7.018], [-7.965, 8.098, -7.089], [-4.018, 8.069, -7.108], [-9.997, 8.024, -5.671], [-2.01, 8.036, -5.696], [-5.99, 8.02, -5.663], [1.973, 4.014, -5.657], [-2.027, 4.026, -5.696], [-6.022, 10.037, -4.256], [-2.007, 6.022, -4.256], [-6.022, 6.022, -4.256], [-10.037, 10.037, -4.256], [-2.007, 2.007, -4.256], [-8.029, 6.022, -2.844], [0.0, 6.022, -2.844], [-4.015, 6.022, -2.844], [-8.029, 10.037, -2.844], [0.0, 2.007, -2.844], [-8.029, 8.029, -1.422], [-4.015, 4.015, -1.422], [-4.015, 8.029, -1.422], [0.0, 0.0, -1.422], [0.0, 4.015, -1.422], [-10.037, 8.029, 0.0], [-2.007, 8.029, 0.0], [-6.022, 8.029, 0.0], [2.007, 4.015, 0.0], [-2.007, 4.015, 0.0], [-6.022, 10.037, 1.411], [-2.007, 6.022, 1.411], [-6.022, 6.022, 1.411], [-10.037, 10.037, 1.411], [-2.007, 2.007, 1.411], [-8.029, 6.022, 2.822], [0.0, 6.022, 2.822], [-4.015, 6.022, 2.822], [-8.029, 10.037, 2.822], [0.0, 2.007, 2.822], [-8.029, 8.029, 4.245], [-4.015, 4.015, 4.245], [-4.015, 8.029, 4.245], [0.0, 0.0, 4.245], [0.0, 4.015, 4.245], [-10.019, 8.073, 5.682], [-2.01, 8.025, 5.67], [-6.008, 8.028, 5.685], [2.001, 3.984, 5.705], [-2.028, 4.003, 5.68], [-6.025, 10.073, 7.017], [-5.961, 6.009, 7.056], [-1.985, 6.021, 7.057], [-2.042, 1.99, 7.08], [1.972, 1.999, 7.178], [-7.986, 5.915, 8.47], [-0.04, 5.933, 8.544], [-0.105, 1.922, 8.539], [-7.943, 10.042, 8.526], [-3.976, 5.914, 8.553], [-7.768, 7.942, 9.933], [-0.399, 3.812, 10.088], [-3.582, 3.888, 10.105], [-3.858, 7.957, 10.068], [3.541, 3.983, 10.106], [-5.882, 9.882, 10.592], [-1.843, 6.123, 10.711], [-5.852, 5.937, 10.673], [-10.031, 8.56, 10.812], [-7.993, 8.096, 12.716], [-3.884, 7.98, 12.768], [-3.897, 4.064, 12.822], [0.282, 4.199, 12.825], [-11.814, 8.036, 12.786], [-1.823, 2.122, 13.429], [-5.907, 9.9, 13.348], [-5.914, 6.051, 13.413], [-1.834, 6.044, 13.48], [2.212, 2.282, 13.429], [-7.848, 10.045, 15.45], [-5.67, 7.91, 15.514], [0.012, 6.471, 15.588], [-3.602, 5.663, 15.622], [2.058, 4.252, 15.541], [-1.202, 3.672, 15.62], [-8.619, 6.854, 15.566], [-6.409, 4.452, 15.618], [-10.998, 9.23, 15.611], [-4.301, 9.011, 18.116], [-5.288, 5.983, 18.26], [-10.579, 7.296, 18.031], [-7.427, 8.242, 18.134], [-0.831, 1.64, 18.118], [-9.632, 10.477, 18.076], [-3.054, 3.82, 18.309], [0.14, 4.657, 18.24], [-2.094, 6.787, 18.246], [-5.613, 7.816, 20.857], [-6.443, 4.717, 20.843], [-7.884, 10.034, 20.673], [-8.673, 6.888, 20.574], [1.976, 4.245, 20.659], [-10.982, 9.17, 20.561], [-0.196, 6.541, 20.867], [-1.167, 3.394, 20.94], [-3.408, 5.61, 21.126]]}, "structure_relaxed_in_r2scan": {"lattice_angstrom": [[4.015, 4.015, 0.0], [-12.044, 8.029, 0.0], [-0.771, 2.19, 38.973]], "species": ["Zr", "Zr", "Zr", "Zr", "Zr", "Zr", "Zr", "Zr", "Zr", "As", "As", "As", "As", "Zr", "Zr", "Zr", "Zr", "Zr", "Zr", "As", "Ga", "As", "Zr", "Al", "Al", "Al", "Al", "Al", "As", "As", "As", "As", "As", "Ga", "Ga", "Ga", "Ga", "Ga", "As", "As", "As", "As", "As", "Al", "Al", "Al", "Al", "Al", "As", "As", "As", "As", "As", "Ga", "Ga", "Ga", "Ga", "Ga", "As", "As", "As", "As", "As", "Al", "Al", "Al", "Al", "Al", "As", "As", "As", "As", "As", "Ga", "Ga", "Ga", "Ga", "Ga", "As", "As", "As", "As", "As", "Al", "Al", "Al", "Al", "Al", "As", "As", "As", "As", "As", "Ga", "Ga", "Ga", "Ga", "Ga", "Zr", "Zr", "Zr", "As", "Zr", "Zr", "Zr", "Zr", "Zr", "As", "As", "As", "As", "As", "Zr", "Zr", "Zr", "Zr", "Zr", "Zr", "Zr", "Zr", "Zr", "Zr", "Zr", "Zr", "Zr", "Zr", "Zr", "Zr", "Zr", "Zr", "Zr", "Zr", "Zr", "Zr", "Zr", "Zr", "Zr", "Zr", "Zr"], "cartesian_positions_angstrom": [[-1.084, 4.74, -15.622], [1.101, 2.557, -15.77], [-3.48, 6.885, -15.698], [-9.188, 8.165, -15.798], [-6.778, 6.076, -15.66], [-7.907, 10.99, -15.706], [-5.61, 9.153, -16.262], [-4.544, 4.041, -14.982], [2.098, 5.512, -15.154], [-7.107, 8.563, -14.087], [0.181, 6.03, -13.348], [0.851, 0.649, -13.63], [-2.918, 8.416, -13.365], [-5.358, 6.723, -13.041], [-8.971, 10.077, -12.833], [-2.459, 5.718, -12.948], [0.031, 3.384, -12.902], [-9.077, 6.374, -13.171], [-4.712, 4.062, -11.475], [-1.981, 3.787, -11.097], [-6.866, 8.627, -11.398], [2.065, 3.726, -11.156], [-3.899, 8.176, -10.778], [-6.088, 6.321, -10.152], [-9.941, 9.525, -9.825], [-2.07, 5.974, -9.939], [-10.043, 6.781, -10.083], [-1.982, 1.747, -9.772], [0.054, 1.919, -8.448], [-4.12, 6.08, -8.56], [-8.054, 6.091, -8.613], [-7.925, 10.052, -8.51], [-0.046, 6.01, -8.508], [-0.021, 3.967, -7.09], [-4.033, 4.008, -7.103], [4.0, 3.963, -7.024], [-7.969, 8.088, -7.09], [-4.017, 8.095, -7.119], [-10.004, 8.022, -5.664], [-2.017, 8.04, -5.686], [-5.994, 8.025, -5.658], [1.977, 4.012, -5.644], [-2.027, 4.022, -5.677], [-6.022, 10.037, -4.256], [-2.007, 6.022, -4.256], [-6.022, 6.022, -4.256], [-10.037, 10.037, -4.256], [-2.007, 2.007, -4.256], [-8.029, 6.022, -2.844], [0.0, 6.022, -2.844], [-4.015, 6.022, -2.844], [-8.029, 10.037, -2.844], [0.0, 2.007, -2.844], [-8.029, 8.029, -1.422], [-4.015, 4.015, -1.422], [-4.015, 8.029, -1.422], [0.0, 0.0, -1.422], [0.0, 4.015, -1.422], [-10.037, 8.029, 0.0], [-2.007, 8.029, 0.0], [-6.022, 8.029, 0.0], [2.007, 4.015, 0.0], [-2.007, 4.015, 0.0], [-6.022, 10.037, 1.411], [-2.007, 6.022, 1.411], [-6.022, 6.022, 1.411], [-10.037, 10.037, 1.411], [-2.007, 2.007, 1.411], [-8.029, 6.022, 2.822], [0.0, 6.022, 2.822], [-4.015, 6.022, 2.822], [-8.029, 10.037, 2.822], [0.0, 2.007, 2.822], [-8.029, 8.029, 4.245], [-4.015, 4.015, 4.245], [-4.015, 8.029, 4.245], [0.0, 0.0, 4.245], [0.0, 4.015, 4.245], [-10.028, 8.085, 5.666], [-2.009, 8.039, 5.651], [-6.014, 8.035, 5.664], [1.998, 3.986, 5.683], [-2.023, 4.007, 5.67], [-6.047, 10.078, 7.0], [-5.967, 6.021, 7.044], [-1.97, 6.04, 7.046], [-2.041, 1.988, 7.078], [1.951, 2.009, 7.173], [-8.007, 5.947, 8.396], [-0.035, 5.953, 8.51], [-0.107, 1.916, 8.539], [-7.961, 10.042, 8.5], [-3.975, 5.95, 8.496], [-7.798, 7.953, 9.909], [-0.554, 3.801, 10.061], [-3.528, 3.88, 10.057], [-3.838, 8.034, 10.005], [3.542, 3.946, 10.16], [-5.889, 9.908, 10.573], [-1.886, 6.157, 10.694], [-5.8, 5.988, 10.642], [-10.039, 8.591, 10.831], [-8.002, 8.179, 12.685], [-3.881, 8.078, 12.72], [-3.905, 4.113, 12.771], [0.346, 4.298, 12.748], [-11.752, 8.11, 12.844], [-1.834, 2.224, 13.303], [-5.926, 9.924, 13.314], [-5.873, 6.143, 13.36], [-1.836, 6.127, 13.431], [2.182, 2.3, 13.51], [-7.746, 10.131, 15.471], [-5.679, 7.931, 15.502], [0.012, 6.494, 15.542], [-3.573, 5.731, 15.596], [2.102, 4.337, 15.431], [-1.171, 3.716, 15.554], [-8.611, 6.878, 15.492], [-6.357, 4.553, 15.541], [-10.731, 9.144, 15.866], [-4.191, 9.017, 17.99], [-5.224, 6.008, 18.326], [-10.427, 7.102, 18.263], [-7.518, 8.212, 18.036], [-0.887, 1.766, 17.973], [-9.377, 10.724, 18.031], [-2.961, 3.934, 18.21], [0.267, 4.648, 18.131], [-1.996, 6.842, 18.038], [-5.583, 7.84, 20.818], [-6.452, 4.599, 20.761], [-8.013, 9.818, 20.703], [-8.444, 6.747, 20.57], [2.167, 4.264, 20.608], [-11.034, 9.395, 20.388], [-0.196, 6.555, 20.752], [-1.24, 3.324, 20.973], [-3.39, 5.537, 21.101]]}}], "notes_on_the_results": {"why_null": "Values of interface_energy_J_per_m2 and interface_energy_with_no_reservoir_J_per_m2 that aren't known to be sound are left out.", "notes": ["in cells 1 and 2 the two interfaces together are rich in the semiconductor's anions, as the search could choose among a face's endings and add atoms; a real contact with fewer to draw on could have another barrier", "in all of its cells the two crystals have mixed, so the interface isn't abrupt: the barrier there is that of the mixed layer found, and not of the contact's own crystal and face, and the interface energy includes the heat of that reaction, as far as this thin cell and short search let it go", "the search could add or remove atoms at the chemical potentials given, as if from a reservoir", "along (001) this ordered alloy is a stack of pure planes, and the search tried only three of each face's four endings, so which parent compound's layer meets the contact, and a surplus of up to a plane, may come from that limit or from only a slight preference"]}, "run_times": ["structure search with the learned potential PET-MAD, 2 runs (83 to 139 atoms): 299 to 452 s each on 16 vCPUs (AMD EPYC).", "r²SCAN relaxation in our DFT code, 2 runs (83 to 139 atoms): 186 to 446 s each on 16 vCPUs (Intel Xeon).", "r²SCAN single point in our DFT code (83 atoms): 675 s on 16 vCPUs (Intel Xeon).", "r²SCAN single point in our DFT code (139 atoms): 348 s on 16 vCPUs (Intel Xeon)."]}